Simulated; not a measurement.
{"formula": "La2GeBr2", "space_group": "R-3m", "property": "refractive index and optical absorption", "method": {"name": "r²SCAN+rVV10 by independent particles, moved to HSE06's gap, without excitons, local fields, phonons or spin–orbit coupling", "program": "dft", "known_error": "In our tests on 54 crystals with direct gaps over 1.2 eV, it missed the refractive index measured below the gap by 3% on average, while Abbe numbers were about a quarter too high, and absorption near the edge was often only half the measured."}, "notes": ["Local fields would lower the index and the absorption most for light polarised perpendicular to its layers. In our tests on four layered semiconductors, that index less the one within the layers was 0.2 to 0.6 too high, so a large birefringence may be half the real one, and a small one many times too small or of the wrong sign. r²SCAN+rVV10 misplaces the f levels of La, so the transitions from or to them are unreliable.", "Coordinates of k are in the reciprocal axes of the conventional cell."], "caution": "The crystal's structure or ground state is in some doubt; see the notes after the results.", "structure": {"cell": {"a": 4.405, "c": 29.818}, "sites": [["La", "6c", 0, 0, 0.3905], ["Ge", "3a", 0, 0, 0], ["Br", "6c", 0, 0, 0.2169]], "relaxed_in": "r²SCAN+rVV10", "starting_structure": "a calculated one from the Alexandria database"}, "values": {"refractive_index_at_long_wavelengths": 3.27, "electronic_permittivity": 10.7, "refractive_index_at_589_nm": 2.7, "refractive_index_at_589_nm_by_polarisation": {"across c": 2.36, "along c": 3.29}, "birefringence_at_long_wavelengths": 0.782, "birefringence_at_589_nm": 0.927, "abbe_number": null, "onset_of_direct_absorption_at_1_per_μm_eV": 0.86, "onset_above_band_gap_eV": 0.13, "onset_of_direct_absorption_at_10_per_μm_eV": 0.89, "direct_absorption_at_589_nm_per_μm": 22, "efficiency_of_an_ideal_solar_cell_0.5_μm_thick_by_direct_absorption_percent": 21.5}, "ground_state": {"method": "r²SCAN+rVV10", "program": "dft", "energy_above_hull_meV_per_atom": 0, "magnetic_order": "none"}, "notes_on_the_results": {"notes": ["Every transition is moved up by 0.19 eV, which makes the least direct gap 0.86 eV, as in HSE06. The band gap in HSE06 is 0.73 eV, and without phonons nothing is absorbed between the two.", "The transition across r²SCAN+rVV10's least direct gap, at the zone-boundary point k = (0, 0.5, 1), is allowed: its Kane energy 2|p|²/m is 1.08 eV, as a mean over polarisations (1.6 across c and 0.00 along c).", "Some polarisation reaches 1 per μm at 0.86 eV, and at 1.23 eV all of them do, a spread of 0.37 eV. By axis, it is first reached at 0.86 eV across c and 1.23 eV along c.", "Up to 8 eV, the mean ε₂, smoothed by 0.1 eV, has peaks of 11 at 1.0 eV, 5.2 at 3.0 eV, 7.4 at 4.8 eV and 9.5 at 6.6 eV.", "Light of 589 nm lies above the direct gap, so the index there is the real part of a complex one, which we haven't tested and which can change fast with the wavelength. The mean index doesn't rise from 656 nm to 486, where it is 2.78 and 2.28, so it has no Abbe number.", "Sunlight (AM1.5G) offers 59.0 mA/cm² above the band gap of 0.73 eV, of which a film 500 nm thick on a mirror, with no reflection at its front, absorbs 52.1 by direct transitions. With only the radiative loss of a perfect absorber with that gap, a film's efficiency would be 21.5%.", "The onsets share the error of HSE06's gap. In our tests on 27 semiconductors to which it gave under 1 eV, HSE06 missed the measured gap by 0.2 eV on average.", "The remaining notes are on the crystal's structure and ground state.", "At its size, the gap in r²SCAN+rVV10 is typically 20 to 40% too narrow, by our tests, and can be under half the real one."]}, "run_times": {"this_property": ["HSE06 single point with band energies (5 atoms, 100 k-points, bands at 3 k-points): 24 s on 16 vCPUs (Intel Xeon).", "r²SCAN+rVV10 single point with independent-particle optics (5 atoms, 242 k-points, 121-point k-mesh for the optics, 79 bands, k·p interpolation between the k-points): 41 s on 4 vCPUs (Intel Xeon).", "r²SCAN+rVV10 single point with independent-particle optics (5 atoms, 242 k-points, 1 k-point for the optics, 33 empty bands): 25 s on 4 vCPUs (Intel Xeon).", "Together these used 11 vCPU-minutes."]}}